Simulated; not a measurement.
{"material": "amorphous Nb₀.₇Si₀.₃O₂.₃₅ on GaN", "family": "amorphous insulators on GaN and silicon carbide", "design": {"channel": "GaN", "host": "Nb", "guest": "Si", "share": 0.3, "nitrogen": 0}, "what": "one cell of amorphous Nb₀.₇Si₀.₃O₂.₃₅", "formula": "Nb22O73Si9", "method": "Quenched from the melt with the learned potential PET-MAD, which also gave the vibrations, and relaxed with its cell in r²SCAN (our DFT code). The gap with vibrations is from one snapshot, so its difference from the gap at rest is noisy. A gap is at Γ. It passes over one filled level for every 20 anions, and up to as many empty ones that are spread over fewer than ten atoms. Our DFT code is version 0.2.0, and VASP is version 6.6.1, in our patched build r10. PET-MAD gives forces in two ways, as the gradient of its energy and by a quicker direct prediction, which needn't agree with it. This cell was quenched with the gradient, and the glasses in the method's own check against measurements with the direct forces. The optical permittivity is from r²SCAN in VASP.", "check_against_measurements": {"summary": "Barriers for holes were compared with 18 photoemission values from three groups, mostly of simple oxides on GaN. A change of insulator within one group's values was 0.63 eV off, against 1.03 eV for predicting no change, but among the metal oxides alone it was hardly better than predicting no change. Barriers for electrons failed the same check (1.6 eV off, no better than no change), and oxynitrides, the interface's own dipole and the other properties are unchecked.", "properties": {"barrier for holes": {"bar": "missed, with an error in a change of 0.63 eV, where 0.5 was allowed and predicting no change gives 1.03", "least_change_taken_as_resolved": "0.65 eV"}}, "failed": {"barrier for electrons": "an error in a change of 1.63 eV, against a bar of 0.50 and 1.60 for predicting no change"}}, "known_limit": "Against 12 measured cases on GaN and SiC, ten of this method's conduction edges were within about 0.8 eV, as often high as low. MgO's was about 3 eV too low, and that of an oxide of Al and Ti 1.5 eV too high. So a change in the barrier for electrons between insulators was no better than predicting none.", "caveats": ["By our own rule, a cell is partly crystallised if its cations' strongest Bragg peak is over half a perfect crystal's. Glassy ones have 0.15 to 0.4 of it, and some lie between.", "The hybrid's gaps of these glasses can miss those of real films by about 2 eV either way. Silica's is 9.9 eV against a measured 8.9 (Afanas'ev and Stesmans, 2000), and MgO's barriers on GaN are 2.3 eV for holes and 0.1 for electrons, against a measured 1.2 and 2.8 (Supardan and colleagues, 2019)."], "quench_ps": 14.1, "partly_crystallised": false, "density_g_cm3": 3.196, "optical_permittivity_zz": 3.363, "gap_ev": {"r2scan": 3.459, "hse06": 4.49, "dielectric_dependent_pbe0": 5.684, "dielectric_dependent_pbe0_with_vibrations": 5.415}, "cations": {"Nb": {"anions_around": 4.909, "median_bond_angstrom": 1.918}, "Si": {"anions_around": 4.0, "median_bond_angstrom": 1.616}}, "largest_force_left_ev_angstrom": 0.051, "structure_from_learned_potential": {"lattice_angstrom": [[12.188, 0.0, 0.0], [0.0, 12.188, 0.0], [0.0, 0.0, 12.188]], "sites_fractional": [["O", 0.6818, 0.5234, 0.9535], ["Nb", 0.6392, 0.1877, 0.4122], ["Nb", 0.6083, 0.6538, 0.5943], ["O", 0.0689, 0.8957, 0.6537], ["Nb", 0.8323, 0.7558, 0.204], ["O", 0.1753, 0.1941, 0.202], ["O", 0.7639, 0.8524, 0.4794], ["Nb", 0.6858, 0.3732, 0.9902], ["O", 0.4807, 0.6309, 0.644], ["O", 0.3632, 0.4283, 0.2264], ["Nb", 0.0629, 0.4201, 0.9603], ["O", 0.7579, 0.9278, 0.891], ["O", 0.1997, 0.3595, 0.3443], ["O", 0.306, 0.3831, 0.6424], ["O", 0.5985, 0.9424, 0.3725], ["Nb", 0.263, 0.3599, 0.4868], ["O", 0.6546, 0.5361, 0.4996], ["O", 0.0485, 0.704, 0.7482], ["Nb", 0.0073, 0.6291, 0.4042], ["O", 0.2135, 0.7712, 0.1321], ["O", 0.98, 0.5195, 0.2845], ["Nb", 0.4514, 0.9804, 0.3193], ["O", 0.0683, 0.7252, 0.9587], ["O", 0.1146, 0.36, 0.5497], ["O", 0.9394, 0.4564, 0.0585], ["O", 0.633, 0.3403, 0.4163], ["O", 0.3018, 0.2126, 0.4823], ["O", 0.0488, 0.7115, 0.5336], ["O", 0.1751, 0.8929, 0.3195], ["O", 0.4623, 0.1667, 0.6448], ["Si", 0.0138, 0.7744, 0.6427], ["Si", 0.0001, 0.665, 0.8639], ["Si", 0.5441, 0.0229, 0.0506], ["O", 0.5172, 0.1442, 0.3452], ["O", 0.93, 0.3098, 0.2291], ["O", 0.9458, 0.51, 0.5026], ["O", 0.7097, 0.5862, 0.7142], ["Si", 0.6577, 0.8288, 0.4014], ["O", 0.7971, 0.9851, 0.6441], ["Nb", 0.631, 0.8946, 0.8356], ["O", 0.4642, 0.1151, 0.0016], ["O", 0.3155, 0.059, 0.2895], ["O", 0.1425, 0.6617, 0.3425], ["O", 0.7671, 0.1729, 0.7319], ["O", 0.5454, 0.3106, 0.9906], ["Si", 0.646, 0.4718, 0.3838], ["Nb", 0.2424, 0.3315, 0.1877], ["O", 0.6724, 0.8065, 0.6754], ["O", 0.9071, 0.7233, 0.3484], ["Nb", 0.3562, 0.101, 0.58], ["Nb", 0.2521, 0.7576, 0.2734], ["O", 0.7577, 0.4792, 0.3128], ["Si", 0.4298, 0.2407, 0.9868], ["O", 0.01, 0.2932, 0.9033], ["O", 0.6212, 0.7364, 0.8747], ["Nb", 0.9131, 0.1804, 0.2991], ["O", 0.2451, 0.0579, 0.6903], ["O", 0.7613, 0.1475, 0.3295], ["Si", 0.4054, 0.5149, 0.3169], ["O", 0.82, 0.6198, 0.1449], ["O", 0.5381, 0.9281, 0.9537], ["O", 0.8846, 0.0878, 0.164], ["O", 0.0075, 0.1148, 0.7633], ["O", 0.9154, 0.2587, 0.4467], ["Si", 0.7789, 0.859, 0.61], ["Nb", 0.7253, 0.6318, 0.8539], ["O", 0.9209, 0.327, 0.6866], ["O", 0.579, 0.7485, 0.4715], ["Nb", 0.1676, 0.0386, 0.255], ["O", 0.7034, 0.769, 0.2921], ["O", 0.3847, 0.8465, 0.3063], ["Nb", 0.8914, 0.215, 0.8178], ["Nb", 0.9646, 0.3641, 0.5476], ["O", 0.6719, 0.0626, 0.0562], ["Nb", 0.1154, 0.0037, 0.7553], ["Nb", 0.8234, 0.0143, 0.0466], ["Nb", 0.8702, 0.4639, 0.1973], ["O", 0.5394, 0.5138, 0.3173], ["O", 0.1457, 0.9824, 0.1159], ["O", 0.9561, 0.9343, 0.9981], ["O", 0.6085, 0.0166, 0.7374], ["Nb", 0.329, 0.3932, 0.7975], ["O", 0.4086, 0.9962, 0.4841], ["O", 0.5022, 0.9846, 0.169], ["Si", 0.7039, 0.0782, 0.6671], ["O", 0.0112, 0.5339, 0.868], ["O", 0.4293, 0.4871, 0.8279], ["O", 0.3446, 0.2753, 0.0803], ["O", 0.7846, 0.3207, 0.8912], ["Nb", 0.0729, 0.8535, 0.0504], ["O", 0.6608, 0.1245, 0.5505], ["O", 0.986, 0.7997, 0.1624], ["O", 0.7417, 0.3677, 0.1258], ["O", 0.3543, 0.6342, 0.2912], ["O", 0.8612, 0.1211, 0.933], ["O", 0.7861, 0.8703, 0.1115], ["O", 0.8675, 0.6884, 0.8759], ["O", 0.3656, 0.4671, 0.438], ["O", 0.8824, 0.7872, 0.6468], ["O", 0.3747, 0.2597, 0.8674], ["O", 0.1413, 0.9379, 0.882], ["O", 0.2005, 0.4276, 0.88], ["O", 0.1479, 0.4075, 0.0965], ["O", 0.0342, 0.0899, 0.3324]]}, "structure_after_r2scan": {"lattice_angstrom": [[12.142, -0.135, 0.139], [-0.135, 12.355, 0.054], [0.139, 0.054, 12.002]], "sites_fractional": [["O", 0.6771, 0.5184, 0.9568], ["Nb", 0.6341, 0.1985, 0.4149], ["Nb", 0.5986, 0.6539, 0.595], ["O", 0.0635, 0.9011, 0.652], ["Nb", 0.8326, 0.7489, 0.203], ["O", 0.1744, 0.1893, 0.2046], ["O", 0.7565, 0.8458, 0.4721], ["Nb", 0.6887, 0.3699, 0.9898], ["O", 0.4711, 0.6275, 0.6497], ["O", 0.3618, 0.433, 0.2162], ["Nb", 0.0728, 0.4205, 0.9568], ["O", 0.757, 0.931, 0.8913], ["O", 0.2049, 0.3528, 0.3456], ["O", 0.3251, 0.3864, 0.6405], ["O", 0.5952, 0.9316, 0.3595], ["Nb", 0.2713, 0.3667, 0.4879], ["O", 0.6442, 0.5412, 0.4955], ["O", 0.0434, 0.7089, 0.7436], ["Nb", 0.0058, 0.6287, 0.4053], ["O", 0.2151, 0.7799, 0.1257], ["O", 0.9801, 0.515, 0.2878], ["Nb", 0.4469, 0.9794, 0.3271], ["O", 0.0632, 0.7304, 0.9578], ["O", 0.125, 0.3747, 0.5555], ["O", 0.9466, 0.4569, 0.0562], ["O", 0.6139, 0.3478, 0.415], ["O", 0.3146, 0.2218, 0.4854], ["O", 0.0468, 0.72, 0.5277], ["O", 0.167, 0.8871, 0.3172], ["O", 0.4632, 0.1714, 0.6544], ["Si", 0.0088, 0.7803, 0.6389], ["Si", 0.0014, 0.6641, 0.8632], ["Si", 0.5381, 0.0183, 0.051], ["O", 0.5211, 0.1408, 0.3433], ["O", 0.9351, 0.3088, 0.226], ["O", 0.9471, 0.5129, 0.5097], ["O", 0.7016, 0.589, 0.7132], ["Si", 0.65, 0.8202, 0.3951], ["O", 0.7925, 0.9847, 0.6295], ["Nb", 0.6305, 0.8923, 0.8375], ["O", 0.4656, 0.1089, 0.9927], ["O", 0.3067, 0.0554, 0.3088], ["O", 0.1423, 0.6579, 0.3378], ["O", 0.7754, 0.1629, 0.7347], ["O", 0.5507, 0.3012, 0.9924], ["Si", 0.6385, 0.4764, 0.3792], ["Nb", 0.2443, 0.3256, 0.1877], ["O", 0.6662, 0.8068, 0.6745], ["O", 0.9031, 0.7166, 0.3486], ["Nb", 0.3602, 0.1082, 0.5825], ["Nb", 0.2497, 0.7587, 0.2683], ["O", 0.7554, 0.477, 0.312], ["Si", 0.4333, 0.2334, 0.9859], ["O", 0.0158, 0.296, 0.9001], ["O", 0.6253, 0.736, 0.881], ["Nb", 0.9169, 0.1834, 0.3018], ["O", 0.2435, 0.0608, 0.6889], ["O", 0.7621, 0.1667, 0.3363], ["Si", 0.4044, 0.5223, 0.3032], ["O", 0.8251, 0.6152, 0.1407], ["O", 0.5345, 0.9217, 0.9573], ["O", 0.8794, 0.0845, 0.1734], ["O", 0.0094, 0.1129, 0.7685], ["O", 0.9297, 0.2637, 0.4486], ["Si", 0.7729, 0.8584, 0.6034], ["Nb", 0.721, 0.6281, 0.8557], ["O", 0.9254, 0.3258, 0.6883], ["O", 0.5655, 0.7481, 0.4726], ["Nb", 0.1627, 0.0351, 0.2615], ["O", 0.6981, 0.754, 0.2899], ["O", 0.3761, 0.8472, 0.3202], ["Nb", 0.8944, 0.2136, 0.8226], ["Nb", 0.9731, 0.3686, 0.5501], ["O", 0.6671, 0.0539, 0.0643], ["Nb", 0.1138, 0.0039, 0.756], ["Nb", 0.8205, 0.0115, 0.0544], ["Nb", 0.8731, 0.4627, 0.1958], ["O", 0.5392, 0.5214, 0.305], ["O", 0.1457, 0.9844, 0.1172], ["O", 0.9544, 0.9395, 0.0004], ["O", 0.6085, 0.0137, 0.738], ["Nb", 0.3444, 0.3927, 0.7977], ["O", 0.4199, 0.0013, 0.494], ["O", 0.4833, 0.986, 0.1695], ["Si", 0.7049, 0.0768, 0.6653], ["O", 0.0265, 0.537, 0.8664], ["O", 0.4518, 0.4776, 0.8325], ["O", 0.3507, 0.2652, 0.0852], ["O", 0.7885, 0.3234, 0.8863], ["Nb", 0.0738, 0.8601, 0.0458], ["O", 0.6601, 0.1342, 0.5535], ["O", 0.9842, 0.8017, 0.1607], ["O", 0.7465, 0.3646, 0.1256], ["O", 0.3549, 0.639, 0.2731], ["O", 0.8591, 0.1268, 0.944], ["O", 0.7855, 0.867, 0.116], ["O", 0.867, 0.6758, 0.8759], ["O", 0.363, 0.4805, 0.4295], ["O", 0.8767, 0.7905, 0.6416], ["O", 0.3769, 0.2579, 0.8676], ["O", 0.1414, 0.9357, 0.8834], ["O", 0.2131, 0.4305, 0.8765], ["O", 0.1511, 0.3992, 0.095], ["O", 0.0304, 0.0867, 0.34]]}, "run_times": ["r²SCAN and HSE06 on the channel's crystal in our DFT code (4 atoms): 11 s on 16 vCPUs (Intel Xeon).", "melt and quench of the insulator on the channel with PET-MAD, 10 runs (291 atoms): 692 to 1,938 s each on 16 vCPUs (AMD EPYC, Intel Xeon).", "r²SCAN relaxation of the stack in our DFT code, 10 runs (381 atoms): 486 to 2,155 s each on 16 vCPUs (AMD EPYC, Intel Xeon).", "melt, quench and vibrations of the glass with PET-MAD, on its energy's gradient, 6 runs (104 atoms): 2,928 to 3,468 s each on 4 vCPUs (AMD EPYC, Intel Xeon).", "r²SCAN relaxation of the glass in our DFT code, 6 runs (104 atoms): 152 to 930 s each on 16 vCPUs (AMD EPYC, Intel Xeon).", "levels of the glass in our DFT code, once with HSE06 and twice with dielectric-dependent PBE0, 6 runs (104 atoms): 268 to 694 s each on 16 vCPUs (AMD EPYC, Intel Xeon)."]}